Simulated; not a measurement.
{"formula": "Ba2Al2O5", "space_group": "Imma", "property": "point defect", "of": {"defect": "Si on Al's site", "site_is_one_of": [["Al", "4a", 0, 0, 0], ["Al", "4e", 0, 0.25, 0.0748]]}, "method": {"name": "r²SCAN supercell at one k-point, searched from several starting structures in PBEsol, corrected for its size, and set against HSE06's band edges", "program": "VASP 6.6.1, with our DFT code for the band edges and the permittivity, and pydefect 0.10.1 for the correction", "known_error": "Twenty donors' levels were 0.15 eV from measured ones on average, but the seven deeper than 0.1 eV were 0.4 off and the worst 1.4; formation energies were 0.5 eV off for Schottky and Frenkel pairs, nearly all in halides, and a like calculation of neutral oxygen vacancies was 0.8 eV off."}, "notes": ["Charges from +1 to −1 were calculated, in a supercell of 90 atoms whose images lie 11.7 Å apart. There, at one mean-value k-point, away from Γ, VASP relaxed 13 defect structures with PBEsol, and then, with r²SCAN, the best at each charge that the defect held. A relaxation stops, often at its first step in the second functional, once it is predicted to gain under 4 meV more in the first or 8 meV in the second, and that gain is counted. One that runs out of steps may have up to 50 meV left. The size correction (after Kumagai and Oba) uses a static permittivity of 20 to 25 by axis.", "Only the nearest neighbours are listed, so longer bonds may be left out.", "The remaining notes are on the crystal's structure and ground state.", "The gap in r²SCAN is typically 20 to 30% too narrow, by our tests."], "caution": "Some of these results are doubtful; see the notes after them.", "values": {"stable_charges": null, "transition_levels": null, "formation_energy_with_fermi_level_at_valence_band_top_eV": null, "formation_energy_with_fermi_level_in_mid_gap_eV": null}, "structure": {"cell": {"a": 5.687, "b": 14.811, "c": 5.812}, "sites": [["Ba", "8h", 0, 0.1184, 0.5072], ["Al", "4a", 0, 0, 0], ["Al", "4e", 0, 0.25, 0.0748], ["O", "4c", 0.25, 0.25, 0.25], ["O", "8g", 0.25, 0.0063, 0.25], ["O", "8h", 0, 0.1399, 0.9576]], "relaxed_in": "r²SCAN", "starting_structure": "a guess, made by putting other elements into a known structure and scaling its cell"}, "ground_state": {"method": "r²SCAN", "program": "our DFT code", "energy_above_hull_meV_per_atom": 141, "magnetic_order": "none"}, "notes_on_the_results": {"notes": ["The perfect crystal gains by a distortion that a defect or a carrier set off in another calculation, so it is probably unstable at 0 K, and these numbers are for the undistorted form.", "The band edges are HSE06's, by our DFT code, 4.2 eV apart. Aligned by the mean electrostatic potential, HSE06's valence-band top lies 0.81 eV below r²SCAN's, and its conduction-band bottom 0.21 eV above r²SCAN's, whose gap is 3.14 eV with the supercell's settings. Unless it is said below, a deep level stays put while those edges move, so its depth changes by that edge's shift.", "The defect's levels aren't settled, since at a charge of +1, 0 and −1 the whole cell rearranged.", "The study goes on without counting those runs of the defect, so none of the numbers below is settled. That leaves no calculated state at a charge of −1, though one there may be stable. It may lie far lower, so any formation energy below may be far too high, and any charge beyond those that were calculated is a guess. As the Fermi level rises through the gap, the defect's charge goes from +1 to 0. (+1/0) lies 3.18 eV above the valence-band top and 0.99 eV below the conduction-band bottom.", "At a charge of +1, it has 4 O at 1.60 to 1.65 Å, where Al had 4 O at 1.76 Å. At a charge of 0, with one unpaired electron and 70% of the atoms' spin on one Al, two O and two Ba, it has 4 O at 1.58 to 1.65 Å, where Al had 4 O at 1.76 Å, and lies 0.3 Å off the site, and one O atom has moved 1.3 Å off its site.", "Formation energy, not settled: −0.46 eV with the Fermi level in mid-gap (−2.54 eV at the valence-band top and 0.64 eV at the conduction-band bottom), under the conditions of growth that favour the defect most, with chemical potentials, counted from the elements at 0 K, of −0.76 eV for Si and −0.78 eV for Al, in equilibrium with solid Ba₃Al₄O₉ (structure by analogy), solid Ba₄Al₂O₇ from the Materials Project, solid BaSi from the Materials Project and solid Ba₂SiO₄ from the Materials Project. Where the energy is below zero, the defect would form until it had moved the Fermi level. These energies put the crystal 141 meV per atom above its competing phases of other formulas, so it is taken as level with them, which narrows the chemical potentials' range or fixes them.", "At a charge of 0 the defect can capture a hole from the valence-band top, which frees 3.18 eV. Its luminescence isn't settled, since its levels aren't, so these numbers are only for information. The atoms then move, by 9.6 amu^½ Å in mass-weighted distance, and give 0.67 eV to phonons, so the emission peaks at 2.50 eV. Of that relaxation, 0.27 eV is the correction for the cell's size, mostly for the ions' polarisation beyond it. The motion and its forces are only those within the cell. By the forces that set off that motion, the phonons' mean energy is 90 meV, and so the Huang–Rhys factor is 7.5. That makes the band 0.58 eV wide at half its height in the cold, and 0.60 eV at 300 K. The two states' parabolas cross 2.3 eV up, which is the classical barrier to capture without light. Any error in HSE06's gap passes into these energies.", "At a charge of +1 and 0 at least one starting structure didn't settle, or rearranged the whole cell, and is left out. It didn't settle on every site, so a lower one may have been missed. Not every starting structure settled in the search for a distortion that traps an electron at a charge of +1, so a lower state at a charge of 0 may have been missed.", "These further numbers aren't settled. States at a charge of +1, 0 and −1 aren't counted, since the whole cell rearranged. If they are counted, then by r²SCAN's own states, at +1, 0 and −1, the charge is +1 throughout the gap, the uncounted state at a charge of 0 misses being stable by 0.54 eV and the uncounted state at a charge of −1 misses being stable by 0.82 eV. The formation energy in mid-gap is then −3.93 eV, under the conditions of growth that favour the defect most. At a charge of 0 the search for a trapped electron found one that is bound by 2.51 eV, but its atoms hadn't come to rest.", "The remaining notes are on the crystal's structure and ground state.", "The crystal's relaxation began in space group Ima2 with 18 atoms in the primitive cell, and ended within 0.03 Å of the higher symmetry of space group Imma."]}, "run_times": {"this_property": ["Our DFT code, r²SCAN single point (18 atoms, 36 k-points): 5 s on 4 vCPUs (AMD EPYC).", "Our DFT code, HSE06 single point with band energies (18 atoms, 32 k-points, bands at 1 k-point): 53 s on 16 vCPUs (AMD EPYC).", "Our DFT code, r²SCAN single point with band energies (18 atoms, 75 k-points, bands at 4 k-points): 8 s on 4 vCPUs (AMD EPYC).", "Our DFT code, r²SCAN DFPT Γ-point phonons, permittivity and Born charges with their ground state (18 atoms, 36 k-points, further k-points of its own for the field's response): 25 s on 16 vCPUs (AMD EPYC).", "pydefect, finite-size charge corrections, 23 runs: 2 to 3 s each on 4 vCPUs, summing to 49 s.", "Its runs, timed or not, include those on the perfect crystal, and any on an element, but not those behind its hull of competing phases."]}}